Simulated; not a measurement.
{"formula": "CuGaTeSe", "space_group": "Cc", "property": "point defect", "of": {"defect": "Si on Ga's site"}, "method": {"name": "r²SCAN+rVV10 supercell at one k-point, searched from several starting structures in PBEsol, corrected for its size, and set against HSE06's band edges", "program": "VASP 6.6.1, with our DFT code for the band edges and the permittivity, and pydefect 0.10.1 for the correction"}, "notes": ["Charges from +1 to −1 were calculated, in a supercell of 48 atoms whose images lie 10.8 Å apart. There, at one mean-value k-point, away from Γ, VASP relaxed twelve defect structures with PBEsol, and then, with r²SCAN+rVV10, the best at each charge that the defect held. A relaxation stops, often at its first step in the second functional, once it is predicted to gain under 4 meV more in the first or 8 meV in the second, and that gain is counted. One that runs out of steps may have up to 50 meV left. The size correction (after Kumagai and Oba) uses a static permittivity of 12.4 to 13.5 by axis.", "Only the nearest neighbours are listed, so longer bonds may be left out.", "The remaining notes are on the crystal's structure and ground state.", "r²SCAN+rVV10 puts Cu's and Ag's filled d levels too high, so such a compound's gap is typically 0.6 to 1.1 eV too narrow, and can close."], "values": {"host_band_gap_eV": 1.36, "stable_charges": [1, -1], "further_charges_may_be_stable": true, "transition_levels": [{"charges": "+1/-1", "above_valence_band_eV": 1.2, "below_conduction_band_eV": 0.16}], "formation_energy_with_fermi_level_at_valence_band_top_eV": {"+1": 0.13, "0": 1.37, "-1": 2.52}, "formation_energy_with_fermi_level_in_mid_gap_eV": 0.81, "growth_for_these_energies": {"favours_the_defect": "most", "chemical_potentials_from_elements_at_0_K_eV": {"Si": -0.29, "Ga": -0.98}, "in_equilibrium_with": ["the phases into which the crystal would decompose, in its place", "solid CuGaSe₂ from the Materials Project", "solid CuGaTe₂ from the Materials Project", "solid Cu₄Si from our own calculations", "solid SiSe₂ (structure by analogy)", "solid Cu₃SiTe₄ from Alexandria"]}, "capture_of_a_carrier": {"charge_before": -1, "captures": "hole", "zero_phonon_line_eV": 1.15, "relaxation_energy_eV": 0.5, "mean_phonon_energy_meV": null, "huang_rhys_factor": null, "classical_barrier_to_nonradiative_capture_eV": null, "emission_peak_if_radiative_eV": 0.65, "emission_width_at_300_K_eV": 0.38}}, "structure": {"cell": {"a": 8.189, "b": 8.187, "c": 7.026, "beta": 125.01}, "sites": [["Cu", "4a", 0, 0.138, 0], ["Ga", "4a", 0.0242, 0.3854, 0.4995], ["Te", "4a", 0.1337, 0.1195, 0.7503], ["Se", "4a", 0.1417, 0.3725, 0.2492]], "relaxed_in": "r²SCAN+rVV10", "starting_structure": "a calculated one from the Open Quantum Materials Database"}, "ground_state": {"method": "r²SCAN+rVV10", "program": "our DFT code", "energy_above_hull_meV_per_atom": 14, "magnetic_order": "none"}, "notes_on_the_results": {"notes": ["Aligned by the mean electrostatic potential, HSE06's valence-band top lies 0.47 eV below r²SCAN+rVV10's, and its conduction-band bottom 0.23 eV above r²SCAN+rVV10's, whose gap is 0.67 eV with the supercell's settings. These values leave out spin–orbit coupling, which narrows the ground state's gap by 0.08 eV. Unless it is said below, a deep level stays put while those edges move, so its depth changes by that edge's shift.", "The level (+1/−1) takes more than one electron at once, but there the charge 0 lies 0.04 eV higher, so near that a negative U isn't shown.", "At a charge of +1, it has 2 Se at 2.36 Å and 2 Te at 2.56 Å, where Ga had 2 Se at 2.45 Å and 2 Te at 2.62 Å. At a charge of −1, it has 2 Se at 2.48 to 2.53 Å, 2 Cu at 2.54 to 2.79 Å and 1 Te at 2.72 Å, where Ga had 2 Se at 2.45 Å and 2 Te at 2.62 Å (of which 1 Te is now 4.00 Å away), and lies 1.7 Å off the site.", "These energies put the crystal 14 meV per atom above its competing phases of other formulas, which is within the functional's error, so it is taken as level with them, which narrows the chemical potentials' range or fixes them.", "At a charge of −1 the defect can capture a hole from the valence-band top, which frees 1.15 eV. The atoms then rearrange, by 9.4 amu^½ Å in mass-weighted distance, and give 0.50 eV to phonons, so the emission peaks at 0.65 eV. Of that relaxation, 0.02 eV is the correction for the cell's size, mostly for the ions' polarisation beyond it. The motion and its forces are only those within the cell. An atom moves by 1.5 Å or more, so that distance is too long if a like site lies nearer. By the forces that set off that motion, the phonons' mean energy is 8 meV, and so the Huang–Rhys factor is 61. That makes the band 0.15 eV wide at half its height in the cold, and 0.38 eV at 300 K. The two states' parabolas cross 0.21 eV up, which is the classical barrier to capture without light. Any error in HSE06's gap passes into these energies. This capture is at the level (0/−1), 1.15 eV above the valence-band top and 0.21 eV below the conduction-band bottom. That isn't among the levels above, since the state at a charge of 0 misses being stable by 0.04 eV where it comes nearest. In that state, with one unpaired electron and 53% of the atoms' spin on one Si, one Se and one Te, it has 2 Se at 2.43 to 2.46 Å and 2 Te at 2.63 Å, where Ga had 2 Se at 2.45 Å and 2 Te at 2.62 Å. One pair of parabolas doesn't describe so long a move, so the phonons' energy, the Huang–Rhys factor and the barrier can't be trusted. In our tests in GaN, this method's emission peaks were 0.15 to 0.9 eV too low."], "on_the_method": {"known_error": "Twenty donors' levels were 0.15 eV from measured ones on average, but the seven deeper than 0.1 eV were 0.4 off and the worst 1.4; formation energies were 0.5 eV off for Schottky and Frenkel pairs, nearly all in halides, and a like calculation of neutral oxygen vacancies was 0.8 eV off."}}, "run_times": {"this_property": ["Our DFT code, r²SCAN single point, 2 runs (8 atoms): 7 s (60 k-points) and 16 s (200 k-points) on 4 vCPUs (AMD EPYC).", "Our DFT code, r²SCAN single point with band energies (8 atoms, 128 k-points, bands at 172 k-points): 19 s on 16 vCPUs (AMD EPYC).", "Our DFT code, r²SCAN single point with band energies (8 atoms, 128 k-points, bands at 5 k-points): 12 s on 4 vCPUs (AMD EPYC).", "Our DFT code, HSE06 single point with band energies (8 atoms, 75 k-points, bands at 2 k-points): 2.0 min on 16 vCPUs (AMD EPYC).", "Our DFT code, r²SCAN single point with band energies (8 atoms, 100 k-points, bands at 4 k-points): 14 s on 4 vCPUs (AMD EPYC).", "Our DFT code, r²SCAN DFPT Γ-point phonons, permittivity and Born charges with their ground state (8 atoms, 200 k-points, further k-points of its own for the field's response): 4.8 min on 16 vCPUs (AMD EPYC).", "pydefect, finite-size charge corrections, 12 runs: 2 to 3 s each on 4 vCPUs, summing to 31 s.", "Its runs, timed or not, include those on the perfect crystal, and any on an element, but not those behind its hull of competing phases."]}}